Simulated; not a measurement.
{"formula": "Rh3Ga", "space_group": "Imm2", "property": "optical response and colour of a metal", "method": {"name": "r²SCAN", "program": "dft", "known_error": "In our tests on 21 metals, its reflectance near 633 nm missed the measured one by 4 percentage points in the median, but by 19 to 28 in copper, TiN and AuAl₂, and in an earlier test by 38 in VN."}, "notes": ["The spectrum is that of independent particles, without local fields or spin–orbit coupling. The free electrons' damping isn't calculated, but taken as 0.1 eV. The transitions between bands are smeared by 0.1 eV, and their lifetimes, which would smooth peaks and dips, are left out.", "A reflectance is a flat surface's at normal incidence, and the colour is that of its mirror reflection in daylight. They and ε are means over polarisations. The film is free-standing and has that mean ε, and the sunlight is AM1.5G. The sphere is far smaller than the wavelength, and a value for a range is a mean over photon energy.", "The lowest plasmon is taken as the first energy at which ε₁ rises through zero with an ε₂ under 2, or under 5 if that zero is sharp. The strongest peak of energy loss can lie far higher. Over 8 eV ε₁ often grazes zero, so the plasmon can be many eV wide, and another zero could have counted. Its energy hasn't been tested against measurement."], "structure": {"cell": {"a": 2.754, "b": 8.584, "c": 4.655}, "sites": [["Rh", "2a", 0, 0, 0], ["Rh", "4d", 0, 0.244, 0.3436], ["Ga", "2b", 0, 0.5, 0.0067]], "relaxed_in": "r²SCAN", "starting_structure": "a calculated one from the Alexandria database"}, "values": {"unscreened_plasma_energy_of_free_electrons_eV": 4.75, "least_unscreened_plasma_energy_over_polarisations_eV": 3.83, "polarisation_of_plasmon_and_onset": "along a", "lowest_plasmon_eV": 21.02, "interband_onset_eV": null, "reflectance_percent": {"450 nm": 65, "550 nm": 67, "633 nm": 66, "650 nm": 67}, "permittivity_at_633_nm": {"ε1": -9.0, "ε2": 29}, "interband_ε2": {"0.5 eV": 112, "0.75 eV": 79, "1 eV": 62, "1.25 eV": 53, "1.5 eV": 42, "2 eV": 29, "3 eV": 17, "5 eV": 7.0}, "plasmonic_quality_−ε1/ε2_at_633_nm": 0.31, "colour_CIELAB": {"L*": 85, "a*": -1, "b*": 1, "C*": 2}, "sunlight_absorbed_by_an_opaque_piece_percent": 30, "daylight_through_a_10_nm_film_percent": 14, "width_of_hyperbolic_range_eV": 0.0, "absorption_of_a_small_sphere_in_water_um2_per_um3": {"400 to 700 nm": 11, "700 to 1350 nm": 2.9}, "mean_interband_ε2_from_800_to_2500_nm": 67}, "ground_state": {"method": "r²SCAN", "program": "dft", "energy_above_hull_meV_per_atom": 68, "magnetic_order": "none"}, "notes_on_the_results": {"notes": ["The free electrons' plasma energy is 4.75 eV (5.9 along a, 3.8 along b and 4.3 along c). The plasmon is given for light polarised along a, where the crystal conducts best. That polarisation's ε₁ first rises through zero at 6.87 eV, but with an ε₂ of 5.0 that is too damped to count as a plasmon. With such a loss a zero counts only if its width is under a fifth of its energy, and this one's width is 3.73 eV. The lowest zero that is sharp, or has little loss, is the plasmon at 21.02 eV.", "For light polarised along a, the ε₂ of the transitions between bands is already over 1 at 0.3 eV, the lowest energy that is looked at, so no onset is given. A clear window, in which it stays under 1 just above the plasmon, is looked for only where the plasmon lies under 5 eV.", "At 633 nm, by axis, ε is −19 + 26i along a, −4.9 + 31i along b and −3.1 + 30i along c. Depending on the polarisation, it reflects 73% along a, 63% along b and 62% along c, a contrast of 11 points.", "The absorption of a small sphere of it in water has no strong, clear peak between 0.5 and 5 eV, but rises to 76 μm² per μm³ by 5 eV. The sphere's plasmon needs ε₁ near −3.5 and a small ε₂.", "From 6.88 eV to 7.19 eV, ε₁ is negative for one polarisation and positive for another, and that is the widest of several such stretches. But to count as hyperbolic it has to be larger in size than ε₂ in both, and no such range is 0.05 eV wide. Within that stretch it comes nearest at 7.00 eV, where ε is 0.26 + 5.2i along a, −2.2 + 4.1i along b and −2.4 + 4.4i along c.", "The remaining notes are on the crystal's structure and ground state.", "Another structure of this formula, one from the Materials Project in space group I4/mmm, lies 53 meV per atom below the crystal."]}, "run_times": {"this_property": ["r²SCAN single point with independent-particle optics (4 atoms, 1,080 k-points, 67 bands, k·p interpolation between the k-points): 1.7 min on 4 vCPUs (Intel Xeon)."]}}